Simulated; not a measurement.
{"material": "amorphous SiO₂/largely crystalline HfO₂ with an oxide layer of 75% Ti and 25% Ga", "family": "dipole layers between amorphous silica and largely crystalline hafnia", "design": {"dopant": "Ga", "codopant": "Ti", "share": 75}, "added_cations_1e14_per_cm2": {"Ga": 1.81, "Ti": 5.44}, "method": "Learned potentials made this structure. NEP89 quenched the two films, and PET-MAD relaxed them, and then, with every mass set to 25 u, melted the middle of the stack at 5000 K, held it at 3200 K for 4.5 ps, cooled it to 1400 K in 9 ps and then to 100 K, and relaxed it. r²SCAN at 500 eV (PAW, Γ point, dipole correction) then relaxed it for up to 12 steps, towards 0.12 eV/Å. Atoms tagged 0 stayed where the potentials put them, and those tagged 2 moved as one body. The undoped stacks' and crystalline oxides' values were calculated beforehand in the DFT code, with the same PAW files. A threshold shift is the vacuum step of a blank, which is the same stack with a layer of HfO₂, less this stack's.", "check_against_measurements": "This method missed its check: for six elements, differences between mean shifts were 0.32 V off, where 0.25 was allowed and predicting no change gives 0.44. That supports a large change's direction, and not its size. The other quantities are unchecked. No measured shift was compared for Ga. Measured with Ti alone, in other stacks: about +0.25 V for 1 nm of its oxide (Maeng et al., Applied Physics Letters 96, 082905, 2010).", "limits": "There is no silicon channel, gate metal or fixed charge, and the layer was put at the interface by hand. The potentials have no explicit long-range electrostatics. PET-MAD's energies favour large dipoles more than r²SCAN's do, so it probably exaggerates differences between layers. The slab's free faces can set its gap. The melt's height is fixed by an assumed volume for each oxide, which the added thickness mostly repeats.", "note": "This is one small glass. Its step scatters from glass to glass by 0.6 to 1.2 V, depending on the layer, so only the mean of many is a prediction. A state's shares are as the DFT code divides it among the atoms, and another division would give other shares.", "zero_of_the_shifts": "The blank only adds HfO₂ to HfO₂, which should shift nothing, yet its vacuum step lies 0.26 ± 0.05 V from that of the stack with no layer, for an unknown cause. So the zero of these shifts is unsure by about that much, and those from the blank were mostly more negative than the measured ones.", "threshold_shift_of_all_cells_V": {"mean": 0.003, "standard_error": 0.065, "cells": 126, "mean_from_the_stack_with_no_layer": 0.259}, "r2SCAN": {"vacuum_step_hafnia_less_silica_eV": -0.919, "slab_gap_eV": 3.209, "highest_filled_state_shares": {"O": 0.95, "Si": 0.0, "Hf": 0.04, "Ti": 0.01, "Ga": 0.0}, "lowest_empty_state_shares": {"O": 0.21, "Si": 0.0, "Hf": 0.04, "Ti": 0.74, "Ga": 0.0}, "threshold_shift_V": -0.37, "largest_force_left_eV_per_angstrom": 0.091, "dopants": {"Ga": {"effective_coordination_number": 4.1, "oxygen_bond_angstrom": 1.881, "share_of_its_oxygens_on_Si": 0.57, "share_of_its_oxygens_on_Hf": 0.57}, "Ti": {"effective_coordination_number": 4.42, "oxygen_bond_angstrom": 1.869, "share_of_its_oxygens_on_Si": 0.36, "share_of_its_oxygens_on_Hf": 0.64}}, "Si_O_Si_bridges": 41, "oxygens_on_one_Si": 15, "O_O_bonds": 0}, "structure_from_the_learned_potentials": {"cell_angstrom": [10.5, 10.5, 29.0], "elements": "O O O Si O Si Si Si Si O O O Si O O Si O O Si O Si O O Si O Si O Si O Si O O O O O Si O O Si O Si O O O O O O Si O O O O O O O Si O Si Si Si Si O Si O O O O O Si O O O O Hf O Hf Hf O O O O O O O O O Hf Hf O O O Hf O Hf O O O O Hf O Hf O O O Hf O Hf Hf O O O O Hf Hf Hf O Hf Hf O Hf O O O Hf Hf Hf O O O Hf O Hf O O O O O O O O Hf O O O Ti O O Ti Ti Ti O O O O O O O Ti O O O O Ga O O Ga Ti", "tags": "10100111100101111100001100001000111111010101001000010001111010110101010022122122122221112121112222212211211121221221111211112212122111212111122211111111111111111111111", "positions_angstrom": [[2.638, 5.252, 10.493], [8.64, 5.703, 7.687], [2.062, 9.771, 9.283], [5.654, 4.928, 6.877], [6.681, 10.021, 8.987], [6.042, 0.963, 9.242], [8.444, 4.646, 14.278], [2.319, 6.361, 11.666], [1.563, 4.791, 9.391], [6.353, 4.644, 8.324], [8.553, 8.902, 7.569], [8.498, 3.042, 14.288], [1.719, 0.686, 8.668], [5.749, 4.226, 12.094], [8.162, 8.171, 12.733], [8.42, 0.954, 10.921], [4.693, 0.655, 10.036], [9.431, 2.182, 10.809], [2.967, 1.622, 6.099], [2.766, 3.223, 5.788], [8.082, 9.222, 9.066], [2.188, 3.916, 8.157], [8.0, 7.911, 9.981], [0.48, 2.494, 10.861], [8.873, 7.211, 5.54], [7.969, 4.474, 8.534], [9.904, 9.843, 5.528], [2.728, 4.519, 6.742], [8.179, 5.071, 12.728], [0.227, 0.651, 6.069], [0.451, 7.987, 6.91], [4.494, 1.259, 5.606], [1.994, 6.732, 15.017], [8.985, 10.267, 9.966], [7.937, 4.573, 10.176], [2.794, 8.374, 9.52], [1.448, 1.609, 9.96], [6.281, 9.272, 11.484], [8.563, 2.838, 6.146], [0.753, 2.187, 12.492], [8.208, 5.837, 6.116], [0.753, 2.552, 14.903], [2.876, 1.287, 7.693], [4.345, 5.879, 17.617], [8.455, 3.114, 7.76], [5.592, 3.574, 6.012], [0.903, 6.312, 12.5], [9.53, 8.482, 6.356], [0.432, 0.506, 7.685], [6.58, 5.996, 6.069], [1.726, 0.815, 5.407], [2.063, 7.703, 10.786], [4.114, 5.325, 7.003], [0.811, 6.047, 8.696], [7.326, 1.817, 5.731], [7.234, 7.948, 11.43], [4.186, 10.46, 12.325], [1.927, 2.342, 13.774], [4.83, 9.838, 10.999], [1.43, 6.865, 7.444], [3.541, 7.298, 14.895], [1.761, 5.754, 6.293], [7.074, 5.021, 11.539], [0.505, 3.984, 10.292], [8.563, 4.352, 5.46], [3.534, 6.185, 12.695], [5.712, 1.647, 7.844], [4.286, 8.617, 10.078], [5.797, 2.002, 6.274], [7.062, 1.623, 10.327], [2.737, 7.598, 8.074], [9.898, 2.016, 5.765], [8.239, 2.927, 21.78], [9.713, 9.926, 23.164], [3.993, 7.742, 19.527], [9.714, 2.926, 23.164], [1.875, 8.176, 22.061], [5.74, 9.409, 17.927], [0.508, 4.674, 23.532], [2.988, 6.426, 21.777], [6.928, 3.662, 17.721], [5.709, 6.428, 21.583], [8.567, 1.178, 23.593], [3.316, 4.676, 23.591], [8.237, 6.43, 21.781], [4.582, 1.19, 19.307], [5.693, 2.926, 19.334], [2.722, 7.9, 17.88], [0.508, 8.177, 23.535], [6.831, 6.25, 17.848], [5.708, 9.927, 21.583], [4.919, 9.588, 19.65], [1.622, 4.602, 19.988], [0.361, 6.244, 19.461], [0.462, 2.926, 21.576], [5.757, 1.176, 23.54], [2.991, 2.927, 21.776], [8.568, 8.179, 23.593], [4.462, 2.925, 23.167], [1.801, 1.243, 19.901], [7.126, 1.178, 22.068], [3.315, 1.177, 23.59], [1.732, 6.103, 18.008], [7.212, 1.027, 17.042], [7.127, 4.677, 22.067], [2.856, 3.56, 13.313], [5.566, 6.441, 19.444], [0.726, 10.066, 19.181], [0.459, 9.925, 21.578], [7.022, 4.79, 19.95], [0.46, 6.427, 21.578], [8.569, 4.679, 23.592], [9.406, 8.268, 16.929], [7.124, 8.178, 22.07], [1.878, 4.675, 22.061], [4.475, 4.563, 19.855], [3.049, 4.554, 18.447], [3.184, 1.272, 17.751], [9.655, 4.497, 19.35], [4.459, 9.926, 23.168], [1.23, 0.619, 17.327], [2.973, 9.835, 18.618], [1.247, 8.129, 19.899], [8.169, 9.548, 14.153], [1.876, 1.177, 22.06], [9.713, 6.427, 23.164], [9.346, 6.659, 18.126], [5.757, 4.676, 23.537], [3.775, 8.11, 16.29], [4.46, 6.425, 23.167], [5.712, 2.926, 21.582], [5.675, 4.816, 16.311], [6.531, 8.166, 20.025], [0.82, 8.585, 17.451], [3.315, 8.176, 23.589], [4.328, 0.51, 16.19], [0.508, 1.177, 23.532], [7.165, 1.468, 19.809], [9.57, 2.319, 17.62], [9.834, 1.108, 19.787], [0.393, 2.79, 19.387], [2.987, 9.927, 21.777], [8.236, 9.928, 21.78], [5.756, 8.176, 23.542], [8.031, 4.985, 18.402], [7.4, 5.206, 15.372], [7.699, 9.007, 16.042], [4.44, 4.585, 13.396], [0.386, 6.685, 14.192], [4.149, 10.31, 14.113], [2.676, 0.982, 14.134], [9.899, 5.289, 14.703], [9.572, 0.478, 14.936], [4.396, 3.153, 17.633], [6.485, 6.534, 11.41], [8.518, 0.593, 12.538], [5.095, 3.665, 14.818], [6.128, 10.277, 16.423], [3.63, 8.595, 13.914], [9.231, 9.826, 18.241], [4.652, 6.085, 14.867], [9.85, 8.129, 14.89], [0.047, 1.482, 16.246], [6.139, 10.144, 14.423], [1.86, 2.997, 17.92], [9.591, 1.823, 13.619], [8.415, 1.036, 18.488]]}, "structure_after_r2SCAN": {"cell_angstrom": [10.5, 10.5, 29.0], "elements": "O O O Si O Si Si Si Si O O O Si O O Si O O Si O Si O O Si O Si O Si O Si O O O O O Si O O Si O Si O O O O O O Si O O O O O O O Si O Si Si Si Si O Si O O O O O Si O O O O Hf O Hf Hf O O O O O O O O O Hf Hf O O O Hf O Hf O O O O Hf O Hf O O O Hf O Hf Hf O O O O Hf Hf Hf O Hf Hf O Hf O O O Hf Hf Hf O O O Hf O Hf O O O O O O O O Hf O O O Ti O O Ti Ti Ti O O O O O O O Ti O O O O Ga O O Ga Ti", "tags": "10100111100101111100001100001000111111010101001000010001111010110101010022122122122221112121112222212211211121221221111211112212122111212111122211111111111111111111111", "positions_angstrom": [[2.731, 5.276, 10.454], [8.64, 5.703, 7.687], [2.051, 9.767, 9.293], [5.654, 4.928, 6.877], [6.681, 10.021, 8.987], [6.075, 0.978, 9.243], [8.576, 4.384, 14.149], [2.4, 6.351, 11.644], [1.595, 4.798, 9.4], [6.353, 4.644, 8.324], [8.553, 8.902, 7.569], [8.481, 2.792, 14.126], [1.719, 0.686, 8.668], [5.8, 4.031, 11.919], [8.25, 7.983, 12.566], [8.475, 0.927, 10.887], [4.764, 0.687, 10.102], [9.493, 2.151, 10.788], [2.967, 1.622, 6.099], [2.766, 3.223, 5.788], [8.082, 9.222, 9.066], [2.188, 3.916, 8.157], [7.954, 7.854, 9.882], [0.537, 2.469, 10.883], [8.873, 7.211, 5.54], [7.969, 4.474, 8.534], [9.904, 9.843, 5.528], [2.728, 4.519, 6.742], [8.198, 4.945, 12.678], [0.227, 0.651, 6.069], [0.451, 7.987, 6.91], [4.494, 1.259, 5.606], [2.136, 6.309, 15.01], [9.024, 10.234, 9.928], [8.008, 4.528, 10.151], [2.843, 8.395, 9.49], [1.496, 1.634, 9.933], [6.288, 9.155, 11.457], [8.563, 2.838, 6.146], [0.824, 2.009, 12.461], [8.208, 5.837, 6.116], [0.682, 2.119, 14.864], [2.876, 1.287, 7.693], [4.313, 4.953, 17.282], [8.455, 3.114, 7.76], [5.592, 3.574, 6.012], [0.956, 6.235, 12.386], [9.53, 8.482, 6.356], [0.432, 0.506, 7.685], [6.58, 5.996, 6.069], [1.726, 0.815, 5.407], [2.229, 7.733, 10.827], [4.114, 5.325, 7.003], [0.811, 6.047, 8.696], [7.326, 1.817, 5.731], [7.228, 7.828, 11.336], [4.093, 10.235, 12.256], [1.932, 2.077, 13.774], [4.87, 9.785, 10.948], [1.43, 6.865, 7.444], [3.68, 6.797, 14.5], [1.761, 5.754, 6.293], [7.105, 4.912, 11.484], [0.601, 3.984, 10.374], [8.563, 4.352, 5.46], [3.53, 6.097, 12.788], [5.712, 1.647, 7.844], [4.371, 8.649, 9.898], [5.797, 2.002, 6.274], [7.141, 1.632, 10.278], [2.737, 7.598, 8.074], [9.898, 2.016, 5.765], [8.19, 1.99, 21.543], [9.664, 8.989, 22.927], [3.914, 6.795, 19.133], [9.666, 1.989, 22.927], [1.827, 7.239, 21.824], [5.8, 8.616, 17.807], [0.46, 3.737, 23.295], [2.94, 5.489, 21.54], [6.837, 2.958, 17.388], [5.661, 5.491, 21.346], [8.519, 0.24, 23.356], [3.268, 3.739, 23.354], [8.188, 5.492, 21.543], [4.525, 0.238, 19.193], [5.626, 2.006, 19.077], [2.721, 6.997, 17.384], [0.459, 7.24, 23.298], [6.812, 5.486, 17.72], [5.66, 8.989, 21.346], [4.818, 8.652, 19.441], [1.606, 3.691, 19.729], [0.372, 5.372, 19.188], [0.413, 1.988, 21.339], [5.708, 0.239, 23.302], [2.942, 1.989, 21.539], [8.519, 7.241, 23.356], [4.414, 1.988, 22.93], [1.774, 0.324, 19.624], [7.077, 0.24, 21.831], [3.266, 0.24, 23.353], [1.728, 5.203, 17.727], [7.134, 0.276, 16.899], [7.078, 3.74, 21.829], [2.844, 3.351, 13.411], [5.476, 5.537, 19.245], [0.683, 9.106, 18.924], [0.411, 8.988, 21.34], [6.974, 3.822, 19.718], [0.411, 5.49, 21.341], [8.52, 3.742, 23.355], [9.272, 7.397, 16.724], [7.075, 7.241, 21.833], [1.829, 3.738, 21.824], [4.421, 3.662, 19.582], [3.006, 3.633, 18.157], [3.074, 0.379, 17.663], [9.616, 3.626, 19.169], [4.411, 8.989, 22.93], [1.149, -0.297, 17.087], [2.9, 8.871, 18.328], [1.19, 7.214, 19.687], [8.15, 9.233, 14.058], [1.828, 0.24, 21.823], [9.664, 5.49, 22.927], [9.311, 5.746, 17.914], [5.708, 3.738, 23.3], [4.076, 7.378, 16.035], [4.411, 5.488, 22.93], [5.663, 1.988, 21.345], [5.874, 4.394, 16.067], [6.432, 7.234, 19.823], [0.716, 7.636, 17.226], [3.266, 7.239, 23.352], [4.278, -0.284, 16.081], [0.459, 0.24, 23.295], [7.136, 0.591, 19.588], [9.489, 1.512, 17.506], [9.804, 0.182, 19.577], [0.322, 1.909, 19.192], [2.939, 8.99, 21.54], [8.188, 8.99, 21.543], [5.707, 7.239, 23.305], [8.017, 4.121, 18.225], [7.645, 5.002, 15.317], [7.643, 8.323, 15.779], [4.564, 4.141, 13.31], [0.52, 6.347, 14.127], [4.162, 9.993, 14.064], [2.744, 0.771, 14.175], [10.101, 4.863, 14.519], [9.549, 0.071, 14.817], [4.262, 2.114, 17.531], [6.475, 6.411, 11.361], [8.533, 0.451, 12.455], [5.332, 3.156, 14.568], [6.075, 9.497, 16.296], [3.578, 8.323, 13.869], [9.156, 8.894, 18.052], [4.876, 5.578, 14.585], [9.901, 7.664, 14.757], [0.13, 0.879, 16.163], [6.135, 9.75, 14.278], [1.717, 2.108, 17.651], [9.612, 1.529, 13.626], [8.386, 0.128, 18.32]]}, "run_times": ["melt and quench of 2 cells with the learned potential PET-MAD, 64 runs (167 atoms): 2,525 to 5,817 s each on 4 vCPUs (AMD EPYC, Intel Xeon).", "r²SCAN relaxation, 128 runs (167 atoms): 104 to 1,191 s each on 16 vCPUs (AMD EPYC, Intel Xeon).", "HSE06 single point, 4 runs (167 atoms): 773 to 1,158 s each on 16 vCPUs (Intel Xeon)."]}